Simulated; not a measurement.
{"formula": "LaBr3", "space_group": "P6_3/m", "property": "relaxed structure and ground state", "method": {"name": "SCAN", "program": "VASP 6.6.1", "in_general": "The crystal is relaxed with density functional theory in VASP, a plane-wave PAW code, using SCAN, a meta-GGA functional, with spin. DFT starts from a learned potential's guess (PET-MAD or PET-OMat) where that lies near the starting structure, and from the starting structure too where the guess goes far. A few collinear magnetic orders are tried wherever a moment survives, and the relaxation keeps the starting symmetry unless such an order lowers it. All this is at 0 K, for perfectly ordered crystals, without zero-point energy, spin–orbit coupling, a Hubbard U or long-range dispersion forces. VASP gives the energies, forces and stresses, and our own optimiser moves the atoms and the cell, with the stress corrected for the finite cutoff."}, "structure": {"cell": {"a": 8.041, "c": 4.51}, "sites": [["La", "2c", "1/3", "2/3", 0.25], ["Br", "6h", 0.387, 0.0866, 0.25]], "relaxed_in": "SCAN", "starting_structure": "a measured one from the Crystallography Open Database", "before_relaxation": {"space_group": "P6_3/m", "cell": {"a": 7.965, "c": 4.512}, "sites": [["La", "2c", "1/3", "2/3", 0.25], ["Br", "6h", 0.3851, 0.0863, 0.25]]}}, "values": {"volume_Å3_per_atom": 31.56, "density_g_per_cm3": 4.98, "formation_energy_eV_per_atom": -2.279, "band_gap_eV": 3.65, "least_direct_gap_eV": 3.65, "magnetic_order": "none"}, "measured": ["Measured at an unlisted temperature: a = 7.965 Å and c = 4.512 Å (Krämer et al., Zeitschrift für anorganische und allgemeine Chemie 575, 61, 1989; COD 1540318). The relaxed volume is 1.9% larger. In the measured cell, the relaxed fractional coordinates put every atom within 0.02 Å of its measured place."], "notes_on_the_results": {"notes": ["Relaxed LaBr₃: space group P6_3/m, 8 atoms in the primitive cell, 31.56 Å³ per atom, 4.98 g/cm³", "Neighbours: La has 9 Br (6 at 3.10 and 3 at 3.18 Å) [LaBr₉ tricapped trigonal prism]. Br has 3 La (2 at 3.10 and 1 at 3.18 Å).", "Formation energy: −2.279 eV per atom, from double hcp La (space group P6_3/mmc) and solid Br₂ (space group Cmce).", "Magnetism: no moments survive from a start with parallel spins.", "Band gap (SCAN): 3.65 eV, direct, at Γ. The conduction bands are as low at a point near k = (0, 0, 0.33), to within 0.01 eV. Here k is in the reciprocal axes of the conventional cell."]}, "run_times": {"this_calculation": ["VASP, SCAN single point, 2 runs (8 atoms): 2.2 min (112 k-points) and 3.0 min (36 k-points, spin-polarised, light settings) on 4 vCPUs (AMD EPYC).", "The learned potential PET-OMat, finite-difference Hessian to precondition DFT's relaxation (8 atoms): 9 s on 4 vCPUs (AMD EPYC).", "VASP, SCAN relaxation (8 atoms, 36 k-points, 3 steps): 4.3 min on 4 vCPUs (AMD EPYC).", "VASP, SCAN single point with band energies (8 atoms, 45 k-points, bands at 74 k-points): 7.4 min on 4 vCPUs (AMD EPYC).", "Together these used 68 vCPU-minutes."]}}